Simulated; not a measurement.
{"formula": "Mn2AuC", "space_group": "P6_3/mmc", "property": "optical response and colour of a metal", "method": {"name": "r²SCAN", "program": "dft", "known_error": "In our tests on 21 metals, its reflectance near 633 nm missed the measured one by 4 percentage points in the median, but by 19 to 28 in copper, TiN and AuAl₂, and in an earlier test by 38 in VN."}, "notes": ["The spectrum is that of independent particles, without local fields or spin–orbit coupling. The free electrons' damping isn't calculated, but taken as 0.1 eV. The transitions between bands are smeared by 0.1 eV, and their lifetimes, which would smooth peaks and dips, are left out.", "A reflectance is a flat surface's at normal incidence, and the colour is that of its mirror reflection in daylight. They and ε are means over polarisations. The film is free-standing and has that mean ε, and the sunlight is AM1.5G. The sphere is far smaller than the wavelength, and a value for a range is a mean over photon energy. The dip is the lowest clear local minimum from 390 to 750 nm, and its place is only rough.", "r²SCAN puts the filled d bands of Au too high, so any transitions from them begin too low, in a true metal by some tenths of an eV. These are the figures of the magnetic order that is given, and can change much with that order. The plasma energy and colour can be far off if the moments are false.", "The lowest plasmon is taken as the first energy at which ε₁ rises through zero with an ε₂ under 2, or under 5 if that zero is sharp. The strongest peak of energy loss can lie far higher. Over 8 eV ε₁ often grazes zero, so the plasmon can be many eV wide, and another zero could have counted. Its energy hasn't been tested against measurement.", "The remaining notes are on the crystal's structure and ground state.", "r²SCAN can give a metal moments that are too large, or that the real one lacks, and can choose the wrong order."], "values": {"unscreened_plasma_energy_of_free_electrons_eV": 2.32, "least_unscreened_plasma_energy_over_polarisations_eV": 1.84, "polarisation_of_plasmon_and_onset": "across c", "lowest_plasmon_eV": 10.92, "interband_onset_eV": null, "reflectance_percent": {"450 nm": 48, "550 nm": 53, "633 nm": 60, "650 nm": 61}, "permittivity_at_633_nm": {"ε1": -5.2, "ε2": 22}, "dip_in_reflectance": {"wavelength_nm": 420, "reflectance_percent": 44}, "interband_ε2": {"0.5 eV": 65, "0.75 eV": 59, "1 eV": 65, "1.25 eV": 47, "1.5 eV": 33, "2 eV": 21, "3 eV": 13, "5 eV": 9.0}, "plasmonic_quality_−ε1/ε2_at_633_nm": 0.24, "colour_CIELAB": {"L*": 78, "a*": 4, "b*": 6, "C*": 7}, "sunlight_absorbed_by_an_opaque_piece_percent": 40, "daylight_through_a_10_nm_film_percent": 26, "width_of_hyperbolic_range_eV": 0.0, "absorption_of_a_small_sphere_in_water_um2_per_um3": {"400 to 700 nm": 16, "700 to 1350 nm": 3.9}, "mean_interband_ε2_from_800_to_2500_nm": 56}, "structure": {"cell": {"a": 2.945, "c": 13.057}, "sites": [["Mn", "4f", "1/3", "2/3", 0.5813], ["Au", "2c", "1/3", "2/3", 0.25], ["C", "2a", 0, 0, 0]], "relaxed_in": "r²SCAN", "starting_structure": "a calculated one from the Open Quantum Materials Database"}, "ground_state": {"method": "r²SCAN", "program": "dft", "energy_above_hull_meV_per_atom": 153, "magnetic_order": "antiferromagnetic"}, "notes_on_the_results": {"notes": ["The free electrons' plasma energy is 2.32 eV (2.5 across c and 1.8 along c). The plasmon is given for light polarised across c, where the crystal conducts best. That polarisation's ε₁ first rises through zero at 0.25 eV, but with an ε₂ of 65 that is too damped to count as a plasmon. The lowest zero that is sharp, or has little loss, is the plasmon at 10.92 eV.", "Up to 8 eV, the mean ε₂ of the transitions between bands has a local peak of 72 at 0.9 eV. For light polarised across c, the ε₂ of the transitions between bands is already over 1 at 0.3 eV, the lowest energy that is looked at, so no onset is given. A clear window, in which it stays under 1 just above the plasmon, is looked for only where the plasmon lies under 5 eV.", "At 633 nm, depending on the polarisation, it reflects 63% across c and 55% along c, a contrast of 7 points by the unrounded values.", "The absorption of a small sphere of it in water has no strong, clear peak between 0.5 and 5 eV, but rises to 60 μm² per μm³ by 5 eV. The sphere's plasmon needs ε₁ near −3.5 and a small ε₂.", "From 2.17 eV to 4.68 eV, ε₁ is negative for one polarisation and positive for another, and that is the widest of several such stretches. But to count as hyperbolic it has to be larger in size than ε₂ in both, and no such range is 0.05 eV wide. Within that stretch it comes nearest at 2.39 eV, where ε is −4.8 + 16i across c and 2.2 + 7.7i along c."]}, "run_times": {"this_property": ["r²SCAN single point with independent-particle optics (8 atoms, 1,156 k-points, 106 bands, k·p interpolation between the k-points, spin-polarised): 66 s on 16 vCPUs (Intel Xeon)."]}}